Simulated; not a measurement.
{"formula": "Mg4PdCu3", "space_group": "P4/mmm", "property": "electric field gradients and quadrupole couplings", "method": {"name": "r²SCAN", "program": "dft", "known_error": "In our tests on 74 crystals, 83 quadrupole couplings of various elements lay typically 10% from the measured ones, and within 25% four times in five, though small ones can be far off."}, "caution": "Some of these results are doubtful; see the notes after them.", "structure": {"cell": {"a": 4.411, "c": 6.31}, "sites": [["Mg", "4i", 0, 0.5, 0.251], ["Pd", "1a", 0, 0, 0], ["Cu", "1b", 0, 0, 0.5], ["Cu", "1c", 0.5, 0.5, 0], ["Cu", "1d", 0.5, 0.5, 0.5]], "relaxed_in": "r²SCAN", "starting_structure": "a calculated one from the Alexandria database"}, "values": {"sites": null}, "ground_state": {"method": "r²SCAN", "program": "dft", "energy_above_hull_meV_per_atom": 48, "magnetic_order": "none"}, "notes_on_the_results": {"notes": ["The gradients are for atoms at rest. Vzz is the tensor's principal value of largest size, in 10²¹ V/m², and η its asymmetry. C_Q is the size of eQVzz/h, for ⁶³Cu, which has spin 3/2 and Q = −220 mb (Stone, IAEA, INDC(NDS)-0833, 2021). A site's number counts its element's sites in the structure's order. None is given as a value, since a gradient at Cu didn't settle.", "At Cu1, Vzz = −0.64 along c and η = 0, so ⁶³Cu has C_Q = 3.41 MHz and its NQR line at 1.71 MHz. A coarser mesh of k-points changes it by 22%.", "The gradient at Cu2 didn't settle, since its Vzz of about +0.70 changes by 0.21 on a coarser mesh of k-points.", "The gradient at Cu3 didn't settle, since its Vzz of about +0.22 changes by 0.26 on a coarser mesh of k-points.", "By Löwdin's projections, Cu1's d orbitals hold 9.86 electrons, and dxy + dx²−y² − (dxz + dyz)/2 − dz² is 0.00, with z along the axis of Vzz. These counts move charge from anions to cations, so they compare only between sites with like neighbours, and to about 0.03 electron. A positive imbalance makes Vzz more positive, but uneven p orbitals, which aren't counted, often outweigh it.", "Vzz at other sites: Mg +0.24 (with η = 0.95, so of unsure sign), Pd −0.67. Vzz at Pd is unsure, since it changes much with the k-points.", "At another element's site that isn't called unsure, a coarser mesh of k-points may change the gradient by up to a quarter, or by 0.04 × 10²¹ V/m² where it is small."]}, "run_times": {"this_property": ["r²SCAN single point with electric field gradients (8 atoms, 3,042 k-points): 15 s on 16 vCPUs (AMD EPYC).", "r²SCAN single point with electric field gradients (8 atoms, 1,400 k-points): 27 s on 4 vCPUs (AMD EPYC).", "r²SCAN single point (8 atoms, 720 k-points): 22 s on 4 vCPUs (AMD EPYC).", "Together these used 7.3 vCPU-minutes."]}}